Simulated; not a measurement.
{"property": "capture of carriers at a defect's level", "host": "monoclinic HfO₂", "formula": "HfO2", "space_group": "P2_1/c", "defect": "Ba on a site of Hf", "symbol": "Ba_Hf", "level": "(0/-1)", "series": ["Capture at the levels of Ba_Hf in monoclinic HfO₂", "Capture at the (0/-1) level of Ba_Hf in monoclinic HfO₂, alone and with a neighbouring defect", "Capture at the (0/-1) level of defects on a site of Hf in monoclinic HfO₂", "Capture at the (0/-1) level of Ba on a cation's site, in several hosts"], "method": "Every value is calculated by DFT, and not measured, in our plane-wave PAW DFT code. Each is under its method's name: the screened hybrid HSE06; DD-r²SCAN, which is r²SCAN with a share of 1/ε∞ = 0.22 of unscreened exact exchange; the middle-range hybrid HISS; or plain r²SCAN, whose gap is too narrow. The cell has 144 sites, on r²SCAN's lattice, with one mean-value k-point and smooth cutoffs centred on 510 eV (HSE06 and HISS) and 540 eV (DD-r²SCAN and r²SCAN). Each charge's start came from a search of many sites, shapes and spins in r²SCAN and HSE06, on an earlier build. HSE06 relaxed those starts. To find two states that a downhill path joins, one charge's structure is then given the other charge and relaxed. Each method relaxed both states at those spins, and followed each along the line through the minima, with closed shells kept unpolarised. Lower electronic states were searched for at both minima's structures, and not at the other points. The points take a looser SCF tolerance than the default, which moved a test's energy by under 0.2 meV. Where the carrier leaves its orbital on the defect, the difference of the two curves is extended as a straight line. Levels have Kumagai and Oba's correction (Phys. Rev. B 89, 195205), and count from that method's own band edges. The ions beyond the cell are added, as a second vibration that a point charge displaces, to the relaxation energies, Huang–Rhys factors, light, barriers and cross-sections. Cross-sections follow Alkauskas, Yan and Van de Walle (Phys. Rev. B 90, 075202), on each method's anharmonic curves. All take HSE06's electron–phonon coupling with the bands within 26 meV of the edge, uncorrected for the cell's charge, and a point charge's Sommerfeld factor at HSE06's harmonic mean mass. That analysis is by our own code. There is no spin–orbit coupling, dispersion term, vibrational entropy or narrowing of the gap by vibrations.", "lab_check": {"result": "This kind missed most of the marks that were set before it was compared with measurements. Only its levels passed. The figures are HSE06's, mostly for Si, Ge and GaN, and no gate oxide or silicon nitride was checked.", "levels": "Passed in HSE06 and DD-r²SCAN, and missed in the other two. 55 of 57 were found, and missed by 0.13 eV on average (10% of the gap), and by up to 0.67. DD-r²SCAN's missed by 0.13, HISS's by 0.18 and r²SCAN's by 0.28. Differences within a host missed by 0.14 eV, which is 90% of their mean size, though those over 0.2 eV had the right sign in 93% of pairs. The only three in oxides (Ga₂O₃ and ZnO) were all about 0.4 eV too shallow (34 to 71% of their depth). HSE06's gaps of GaN and AlN are 8% too narrow, and the other hybrids' 5 to 16% too wide. Oxides' gaps may be further off.", "relaxation_energies": "Missed. 20 were too large by 0.17 eV on average (53% of the measured mean), as an offset and not a factor, and the other hybrids' were larger still. In GaN about 0.07 eV of that comes from how the measured ones are defined. Changes within a host were good to 28%, and those over 0.1 eV had the right sign in 96% of pairs. Ten phonon energies were 37% too low, largely as they leave out the ions beyond the cell.", "light": "Missed. All 16 energies were too low, by 0.45 eV on average (17%; DD-r²SCAN's missed by 12% and HISS's by 11%) and by up to 1.3 in ZnO, though changes over 0.2 eV within a host all had the right sign. Ten widths in GaN were within 11% on average, but their order was unreliable.", "cross_sections": "Missed badly. 30 of 44 got a value. The 16 that release under three times their relaxation energy were off by a median factor of 10, and by up to 10⁵. The other 14 were off by a median factor of about 6,000, and by up to 10¹⁰ or more, nearly all too low, as were all 7 at attractive centres.", "barriers": "Missed. The cross-sections' own had a value for only 11, which missed by 0.02 eV on average, or as much as their size. Of the 16 classical barriers on the curves, 8 were under 0.1 eV, and the rest were 0.12 to 2.3 eV. So a high barrier or a small cross-section here doesn't show that the real capture is slow."}, "known_error": "A random sample, of 69 levels of 25 defects, was repeated in HSE06 in a cell about twice as large, at one k-point. In gaps over 2 eV the levels moved by 0.3% of the gap on average, the relaxation energies by 1.5% of their mean and the barriers by 5% of theirs. In narrower gaps those were 1.3%, 7% and 27%, the last mostly in a few cases. Cross-sections typically moved under twofold, but at worst by over 10⁵ (in Ge). By the later, fuller set of those repeats, about one in nine distances between the minima, and one in seven Huang–Rhys factors, moved by 10% or more. Searching 26 crossings in all coordinates changed their barriers by about 20% of their mean, and lowered 5 by over 0.1 eV. In a small cell, VASP's HSE06 repeated 172 sums of the two relaxation energies to 0.3% of their mean in the wider gaps, and to 0.5% in the narrower. In one more it ended in another electronic state, and was 55% higher. A barrier that rests on an extended curve is rough. Searching 61 defects again, with three times the random moves, found a lower state at 7 of their 183 stable charges (4%).", "definitions": "Q is the mass-weighted distance along the straight line from the higher charge's minimum (x = 0) to the lower's (x = 1). A charge's relaxation energy is its energy at the other's structure above its own minimum. Its phonon energy is from the cell's curvature along Q about that minimum, and its Huang–Rhys factor counts the phonons in its relaxation. A barrier on the curves is the least classical energy at which the two states meet, with the carrier at its band's edge. Tunnelling or a crossing off the line can make a real activation energy far lower, and a repulsive centre's field adds to it. Marcus's is (released − λ)²/4λ, for the mean relaxation energy λ, where the two are within twofold. A capture is inverted if it releases more than the final charge's relaxation energy. Light's energies are vertical ones, between the level and that band's edge. They're given where they lie in the gap and both charges keep the carrier on the defect, and don't show that it glows. A width is at half height, for a Gaussian. It takes one vibration along the line for all those in the cell, and so is narrower than they would give wherever soft and stiff ones both take part. A cross-section is for direct capture by many phonons alone, into one final structure, and is the coefficient over √(3kT/m), with the density-of-states mass. It leaves out capture through excited or hydrogen-like states, other vibrations, Auger capture and light, so a real one can be far larger. The carrier is taken to be in its band, though many oxides trap holes by themselves. A host's atom between the sites, with an empty site beside it, has sometimes just swung aside by about 1 Å, with its bonds whole. A small v is a vacancy.", "notes_with_values_in_HSE06_unless_they_name_another_method": ["In this host HSE06 traps a hole with no defect, about 0.11 eV from its band's edge. So a defect binds one only by as much as its level is deeper than that.", "Some of these results are doubtful; see the notes after them."], "band_gap_eV": {"HSE06": 5.72, "DD-r²SCAN": 6.58, "HISS": 6.58, "r²SCAN": 4.59}, "level_above_valence_band_eV": {"HSE06": 1.65, "DD-r²SCAN": 1.96, "HISS": 2.25, "r²SCAN": 0.7}, "distance_between_the_minima_u½Å": {"HSE06": 4.88, "DD-r²SCAN": 4.6, "HISS": 4.69, "r²SCAN": 5.03}, "longest_move_of_an_atom_Å": {"HSE06": 0.48, "DD-r²SCAN": 0.44, "HISS": 0.47, "r²SCAN": 0.48}, "part_of_each_relaxation_energy_from_ions_beyond_the_cell_eV": 0.28, "states": [{"charge": 0, "net_spin_μB": 0, "structure_in_HSE06": "One O lies between the sites, with 1 O at 1.44 Å, 3 Hf at 2.08 to 2.81 Å and 1 Ba at 2.70 Å. One Ba lies 0.58 Å from a 7-fold site of Hf, with 8 O at 2.34 to 3.04 Å. A 3-fold site of O is empty, 1.20 Å from the O and 1.52 Å from the Ba. Those two atoms are 2.70 Å apart.", "relaxation_energy_eV": {"HSE06": 2.2, "DD-r²SCAN": 2.34, "HISS": 2.81, "r²SCAN": 1.23}, "phonon_energy_meV": {"HSE06": 45, "DD-r²SCAN": 48, "HISS": 50, "r²SCAN": 40}, "Huang_Rhys_factor": {"HSE06": 46.0, "DD-r²SCAN": 46.0, "HISS": 54.0, "r²SCAN": 27.0}}, {"charge": -1, "net_spin_μB": 1, "structure_in_HSE06": "One Ba lies 0.38 Å from a 7-fold site of Hf, with 8 O at 2.36 to 3.29 Å.", "relaxation_energy_eV": {"HSE06": 4.03, "DD-r²SCAN": 4.16, "HISS": 4.42, "r²SCAN": 3.7}, "phonon_energy_meV": {"HSE06": 29, "DD-r²SCAN": 31, "HISS": 32, "r²SCAN": 26}, "Huang_Rhys_factor": {"HSE06": 130.0, "DD-r²SCAN": 130.0, "HISS": 130.0, "r²SCAN": 130.0}}], "electron_capture": {"reaction": "Ba_Hf(0) + e⁻ → Ba_Hf(-1)", "centre": "neutral", "energy_released_eV": {"HSE06": 4.07, "DD-r²SCAN": 4.62, "HISS": 4.33, "r²SCAN": 3.89}, "barrier_rests_on_an_extended_curve_in": "DD-r²SCAN, HISS and r²SCAN", "barrier_on_the_curves_eV": {"HSE06": 0.0, "DD-r²SCAN": 0.02, "HISS": 0.0, "r²SCAN": 0.0}, "Marcus's_barrier_eV": {"HSE06": 0.07, "DD-r²SCAN": 0.14, "HISS": 0.04}, "emitted_light_eV": {"DD-r²SCAN": 0.46, "r²SCAN": 0.19}, "no_cross_section": "No usable electron–phonon coupling was obtained."}, "hole_capture": {"reaction": "Ba_Hf(-1) + h⁺ → Ba_Hf(0)", "centre": "attractive", "energy_released_eV": {"HSE06": 1.65, "DD-r²SCAN": 1.96, "HISS": 2.25, "r²SCAN": 0.7}, "barrier_on_the_curves_eV": {"DD-r²SCAN": 0.05, "HISS": 0.07}, "Marcus's_barrier_eV": {"HSE06": 0.17, "DD-r²SCAN": 0.13, "HISS": 0.13}, "absorbed_light_that_frees_the_carrier_eV": {"HSE06": 5.67, "DD-r²SCAN": 6.12, "r²SCAN": 4.39}, "doubts_on_the_cross_section": "An attractive centre often captures much faster through its hydrogen-like states.", "direct_multiphonon_cross_section_at_300_K_cm²": {"HSE06": 9.2e-16, "DD-r²SCAN": 9.3e-15, "HISS": 3.2e-15, "r²SCAN": 1.7e-17}, "its_range_among_the_hybrids_in_decades": 1.0, "in_HSE06": {"coupling_eV_per_u½Å": 0.0061, "coupling_taken_at": "Ba_Hf(0)", "Sommerfeld_factor_at_300_K": 15.0, "coefficient_at_300_K_cm³_per_s": 6.1e-09, "cross_section_cm²": {"150 K": 3.5e-16, "450 K": 1.5e-15}, "its_activation_energy_near_300_K_eV": 0.04}}, "agreement_between_methods": {"the_level_lies": {"in the gap's lower half": "HSE06, DD-r²SCAN, HISS and r²SCAN"}, "the_lower_barrier_on_the_curves_is": {"the electron's": "HSE06, HISS and r²SCAN", "neither, within 0.05 eV or both too high": "DD-r²SCAN"}, "the_electron's_capture_is": {"inverted": "HSE06, DD-r²SCAN and r²SCAN", "not inverted": "HISS"}, "the_hole's_capture_is": {"not inverted": "HSE06, DD-r²SCAN, HISS and r²SCAN"}, "range_of_λ_among_the_hybrids_as_percent_of_its_mean": 15}, "atoms_in_HSE06": {"orbital_that_takes_the_carrier": "By Löwdin's projections at x = 0.4 and one k-point, which can make like atoms differ, it has 44% on O2 (mostly p) and 40% on O1 (mostly p), and 1% on the half of the atoms that is furthest from the defect.", "bonds_and_near_distances_that_change_most_Å_from_0_to_-1": ["O2–O1 1.444 → 2.045", "O1–Ba1 2.698 → 2.426", "O8–Ba1 3.044 → 3.289", "O13–Ba1 2.822 → 2.670", "O12–Ba1 3.373 → 3.522", "Hf3–O2 2.254 → 2.122"], "columns": "atom | place at x = 0, in Å from the defect's middle | move to x = 1, in Å | moments at x = 0 and 1, in μB | Bader charges likewise", "nearest_atoms": ["O1 | 1.15 -0.45 0.39 | -0.35 0.23 -0.23 | 0.00 0.43 | -0.77 -1.10", "Ba1 | -1.21 0.60 -0.39 | -0.18 0.09 0.01 | 0.00 0.04 | 1.58 1.57", "O2 | 2.44 -0.47 1.03 | 0.15 -0.05 0.05 | 0.00 0.47 | -0.74 -1.08", "Hf1 | 1.27 -1.99 -0.99 | 0.01 0.13 0.13 | 0.00 0.00 | 2.73 2.75", "Hf2 | 0.79 0.62 2.20 | 0.06 -0.07 -0.11 | 0.00 0.00 | 2.71 2.73", "O3 | -0.49 2.75 -0.99 | 0.01 0.02 -0.01 | 0.00 0.00 | -1.34 -1.34", "O4 | -2.50 -0.74 -1.89 | -0.01 -0.02 -0.03 | 0.00 0.00 | -1.38 -1.39", "O5 | -0.87 1.57 1.93 | 0.04 0.01 -0.02 | 0.00 0.00 | -1.33 -1.34", "O6 | -2.88 -0.79 0.96 | -0.04 -0.02 0.02 | 0.00 0.00 | -1.39 -1.39", "O7 | 1.84 2.07 0.75 | 0.06 0.04 0.00 | 0.00 0.00 | -1.41 -1.41", "O8 | 0.37 -0.92 -2.51 | 0.05 -0.06 -0.06 | 0.00 0.00 | -1.39 -1.38", "O9 | 2.79 -0.60 -1.71 | 0.03 0.02 -0.01 | 0.00 0.00 | -1.42 -1.42", "O10 | -2.83 2.02 -2.02 | -0.03 0.03 -0.03 | 0.00 0.01 | -1.39 -1.40", "O11 | -0.38 -1.02 2.60 | 0.01 -0.02 0.00 | 0.00 0.00 | -1.37 -1.37", "O12 | -0.58 -2.67 -0.96 | 0.04 -0.02 -0.01 | 0.00 0.00 | -1.37 -1.37", "O13 | -3.28 2.09 0.81 | -0.03 0.01 0.01 | 0.00 0.00 | -1.39 -1.40", "Hf3 | 3.04 -2.17 2.38 | 0.01 0.03 -0.01 | 0.00 0.01 | 2.76 2.76"]}, "curves_in_HSE06": {"columns": "x | Q in u½Å | the cell's energy in eV above its own minimum, of Ba_Hf(0) | of Ba_Hf(-1). Brackets mark a point that the curve leaves out, as one charge's electrons are changing their state there or before it, and a dash one that wasn't obtained.", "points": ["-0.53 | -2.60 | 2.650 | –", "-0.42 | -2.03 | 1.442 | –", "-0.29 | -1.43 | 0.634 | –", "-0.18 | -0.89 | 0.219 | (4.431)", "0.00 | 0.00 | 0.000 | 3.744", "0.20 | 0.98 | 0.186 | 2.297", "0.40 | 1.95 | 0.618 | 1.171", "0.60 | 2.93 | 1.134 | 0.468", "0.80 | 3.90 | 1.595 | 0.106", "1.00 | 4.88 | 1.915 | 0.000", "1.22 | 5.97 | 2.146 | 0.110", "1.54 | 7.49 | (2.441) | 0.545", "1.91 | 9.31 | (3.051) | 1.335", "2.34 | 11.41 | – | 2.781"]}, "host_crystal": {"primitive_cell_Å": ["5.1136 0.0000 -0.0068", "0.0000 5.1816 0.0000", "-0.8647 0.0000 5.2237"], "supercell_matrix": [[-1, 2, -1], [1, 2, 1], [2, -1, -1]], "nearest_image_Å": 12.4, "means_over_directions_in_r²SCAN": {"optical_permittivity": 4.55, "static_permittivity": 17.6, "mean_longitudinal_optical_phonon_meV": 83}, "masses_of_one_band_and_valley_in_HSE06": {"electron": {"density_of_states": 1.6, "harmonic_mean": 1.3}, "hole": {"density_of_states": 3.1, "harmonic_mean": 2.7}}}, "notes_on_the_results": {"notes_with_values_in_HSE06_unless_they_name_another_method": ["At the other charge's structure Ba_Hf(0) has a lower electronic state than the one whose values are given: by 0.57 eV in HSE06 (net spin 0 μB), 0.68 eV in DD-r²SCAN (net spin 0 μB), 0.71 eV in HISS (net spin 2 μB) and 0.39 eV in r²SCAN (net spin 2 μB).", "Ba_Hf(-1) is never the lowest charge (a negative U), by at least 0.05 eV: 0 and -2 are equal at 1.59 eV from the valence band's edge.", "In HISS the carrier changes its orbital on the defect between the minima. The curves keep to one orbital, so barriers beyond that change are less sure.", "In r²SCAN the relaxation energy of Ba_Hf(0) is from a calculated point that the curves leave out, where the carrier has partly spread. The extended curve passes above it, at 1.36 eV, since the spreading lowers that point and the extension can overshoot."]}, "run_times": ["HSE06 relaxation and search for lower electronic states in our DFT code, 2 runs (144 atoms): 32 to 45 s each on one H200.", "HSE06 relaxation and search for lower electronic states in our DFT code (144 atoms): 36 s on one H100.", "HSE06 in our DFT code: both charges' relaxations, the points of both curves, and the searches for lower electronic states (144 atoms): 247 s on one H200.", "HSE06 relaxation of the perfect supercell, and band edges in the primitive cell, in our DFT code (144 atoms): 19 s on one H200.", "HSE06 electron–phonon couplings with the band edges in our DFT code (144 atoms): 67 s on one H200.", "DD-r²SCAN in our DFT code: both charges' relaxations, the points of both curves, and the searches for lower electronic states (144 atoms): 333 s on one H200.", "DD-r²SCAN relaxation of the perfect supercell, and band edges in the primitive cell, in our DFT code (144 atoms): 17 s on one H200.", "HISS in our DFT code: both charges' relaxations, the points of both curves, and the searches for lower electronic states (144 atoms): 328 s on one H200.", "HISS relaxation of the perfect supercell, and band edges in the primitive cell, in our DFT code (144 atoms): 49 s on one H200.", "r²SCAN in our DFT code: both charges' relaxations, the points of both curves, and the searches for lower electronic states (144 atoms): 708 s on 32 vCPUs (AMD EPYC).", "r²SCAN relaxation of the perfect supercell, and band edges in the primitive cell, in our DFT code (144 atoms): 20 s on 32 vCPUs (AMD EPYC)."]}